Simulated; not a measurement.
{"formula": "CsZnCmS3", "space_group": "Cmcm", "property": "electric field gradients and quadrupole couplings", "method": {"name": "r²SCAN+rVV10", "program": "dft", "known_error": "In our tests on 74 crystals, none a known magnet or with a U, 83 quadrupole couplings lay typically 10% from the measured ones, but small ones can be far off, and in four salts with nearly degenerate d orbitals Fe's Mössbauer splittings were mostly 1.6 to 3 times too large."}, "notes": ["The gradients are for atoms at rest. Vzz is the tensor's principal value of largest size. A coupling is the size of eQVzz/h, for the isotope's tabulated quadrupole moment Q (Stone, IAEA, INDC(NDS)-0833, 2021). A site's number counts its element's sites in the structure's order.", "Spin–orbit coupling is left out, which can move the gradients at and beside Cm. In our tests it moved some heavy elements' by next to nothing, and Bi's in Bi₂Se₃ by over half.", "The gradients are those of the magnetic state, whose order, uneven filling of the orbitals or slight distortion can give a site a gradient or an asymmetry that the structure's symmetry forbids. Where it makes a site's atoms differ, the largest is given. An NQR line leaves out the hyperfine field of that order, which would split it.", "The remaining notes are on the crystal's structure and ground state.", "Nearly all the compounds of Cm from which the hull is built are copies of like elements' compounds, so a missing competing phase is likelier than usual.", "The gap in r²SCAN+rVV10 is typically 20 to 30% too narrow, by our tests.", "With spin–orbit coupling a gap in r²SCAN+rVV10 is usually too narrow, so it needn't be nearer the real one than the gap without.", "r²SCAN+rVV10 can choose the wrong magnetic order, or give one to a crystal that really has none."], "values": {"sites": {"Cs": {"Vzz_1e21_V_per_m2": 5.73, "asymmetry": 0.55, "isotope": "133Cs", "quadrupole_coupling_size_MHz": 0.475, "highest_NQR_line_MHz": 0.099}, "Zn": {"Vzz_1e21_V_per_m2": -5.01, "asymmetry": 0.05, "Vzz_axis": "along c", "isotope": "67Zn", "quadrupole_coupling_size_MHz": 14.8, "highest_NQR_line_MHz": 4.43}, "Cm": {"Vzz_1e21_V_per_m2": null}, "S1": {"Vzz_1e21_V_per_m2": 6.2, "asymmetry": 0.52, "isotope": "33S", "quadrupole_coupling_size_MHz": 10.4, "highest_NQR_line_MHz": 5.43}, "S2": {"Vzz_1e21_V_per_m2": 7.38, "asymmetry": 0.05, "isotope": "33S", "quadrupole_coupling_size_MHz": 12.4, "highest_NQR_line_MHz": 6.19}}}, "structure": {"cell": {"a": 4.051, "b": 15.24, "c": 10.72}, "sites": [["Cs", "4c", 0, 0.2615, 0.25], ["Zn", "4c", 0, 0.5415, 0.25], ["Cm", "4a", 0, 0, 0], ["S", "4c", 0, 0.95, 0.25], ["S", "8f", 0, 0.3822, 0.5647]], "relaxed_in": "r²SCAN+rVV10", "starting_structure": "a guess, made by putting other elements into another crystal's structure, with its cell estimated from like compounds, by learned potentials and a fit to DFT's volumes"}, "ground_state": {"method": "r²SCAN+rVV10", "program": "dft", "energy_above_hull_meV_per_atom": 0, "magnetic_order": "antiferromagnetic"}, "notes_on_the_results": {"notes": ["In 10²¹ V/m², Vzz comes out as +15.4 (asymmetry 0.38) at Cm. That isn't given as a value, since the f shell may be partly filled, and this calculation can't be relied on for which of its orbitals are filled."]}, "run_times": {"this_property": ["r²SCAN+rVV10 single point with electric field gradients (24 atoms, 72 k-points, spin-polarised): 79 s on 16 vCPUs (Intel Xeon)."]}}